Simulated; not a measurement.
{"formula": "Co4Ga3Sn", "space_group": "R-3m", "property": "Bader charges", "method": {"name": "r²SCAN, with Bader's analysis of the density", "program": "our DFT code", "known_error": "In our tests on over 100 crystals, our DFT code's and VASP's mean charges of an element differed by 0.01 e in the median, and by about 0.3 e at most, in perchlorates, where our DFT code's match a calculation with all the electrons."}, "notes": ["A Bader charge is not an oxidation state: in a salt it's usually smaller, and in an alloy it also counts how the atoms share the space.", "Our own script averages the atoms' charges, and gives any maximum of the density on a bond between two like atoms of a non-metal or metalloid to those atoms.", "Electrons between the atoms, as in an electride, count as an atom's unless the density has a maximum there.", "The values leave out spin–orbit coupling.", "The remaining notes are on the crystal's structure and ground state.", "r²SCAN puts the magnetic metals Cr, Fe and Co too low in energy beside many of their compounds, so one that has been made can seem unstable, most of all where that element is among its competing phases. r²SCAN puts grey tin, the reference for Sn, about 0.1 eV per atom too far below white tin, the metal (against the real difference in Mehl et al., arXiv:2010.07168). So a metal's formation energy can be about 0.1 eV too high for each Sn atom, as our fit to measured intermetallics also finds, with a wide scatter. That changes its energy above the hull only where elemental Sn is a competing phase.", "r²SCAN can give a metal moments that are too large, or that the real one lacks, and can choose the wrong order."], "caution": "The crystal's structure or ground state is in some doubt; see the notes after the results.", "structure": {"cell": {"a": 4.119, "c": 20.573}, "sites": [["Co", "6c", 0, 0, 0.1196], ["Co", "6c", 0, 0, 0.3725], ["Ga", "3a", 0, 0, 0], ["Ga", "6c", 0, 0, 0.2536], ["Sn", "3b", 0, 0, 0.5]], "relaxed_in": "r²SCAN", "starting_structure": "a calculated one from the Alexandria database"}, "values": {"mean_charges_e": {"Co": -0.32, "Ga": 0.32, "Sn": 0.34}, "mean_basin_volumes_Å3": {"Co": 12.3, "Ga": 11.9, "Sn": 15.7}}, "ground_state": {"method": "r²SCAN", "program": "our DFT code", "energy_above_hull_meV_per_atom": 96, "magnetic_order": "antiferromagnetic", "kind_of_order_is_decided_in_this_method": false}, "notes_on_the_results": {"notes": ["The remaining notes are on the crystal's structure and ground state.", "The magnetic order is undecided, since the lowest states are too close to rank with confidence."]}, "run_times": {"this_property": ["Our DFT code, r²SCAN single point with Bader charges (16 atoms, 432 k-points, spin-polarised): 34 s on 16 vCPUs (AMD EPYC)."]}}